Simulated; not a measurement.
{"formula": "Nb2VCo9", "space_group": "P4/mmm", "property": "electric field gradients and quadrupole couplings", "method": {"name": "r²SCAN", "program": "dft", "known_error": "In our tests on 74 crystals, none a known magnet or with a U, 83 quadrupole couplings lay typically 10% from the measured ones, but small ones can be far off, and in four salts with nearly degenerate d orbitals Fe's Mössbauer splittings were mostly 1.6 to 3 times too large."}, "notes": ["The gradients are those of the magnetic state, whose order, uneven filling of the orbitals or slight distortion can give a site a gradient or an asymmetry that the structure's symmetry forbids.", "The remaining notes are on the crystal's structure and ground state.", "r²SCAN puts the magnetic metals Cr, Fe and Co too low in energy beside many of their compounds, so one that has been made can seem unstable, most of all where that element is among its competing phases.", "r²SCAN can give a metal moments that are too large, or that the real one lacks, and can choose the wrong order."], "caution": "Some of these results are doubtful; see the notes after them.", "values": {"sites": null}, "structure": {"cell": {"a": 3.6, "c": 10.694}, "sites": [["Nb", "2g", 0, 0, 0.3319], ["V", "1a", 0, 0, 0], ["Co", "1c", 0.5, 0.5, 0], ["Co", "2e", 0, 0.5, 0.5], ["Co", "2h", 0.5, 0.5, 0.3287], ["Co", "4i", 0, 0.5, 0.1567]], "relaxed_in": "r²SCAN", "starting_structure": "a calculated one from the Alexandria database"}, "ground_state": {"method": "r²SCAN", "program": "dft", "energy_above_hull_meV_per_atom": 52, "magnetic_order": "ferrimagnetic"}, "notes_on_the_results": {"notes": ["The gradients are for atoms at rest. Vzz is the tensor's principal value of largest size, in 10²¹ V/m², and η its asymmetry. C_Q is the size of eQVzz/h, for ⁹³Nb, which has spin 9/2 and Q = −320 mb (Stone, IAEA, INDC(NDS)-0833, 2021). A site's number counts its element's sites in the structure's order. None is given as a value, since a gradient at Nb didn't settle.", "The gradient at Nb didn't settle, since its Vzz of about −0.12 changes by 0.10 on a coarser mesh of k-points.", "Vzz at other sites: V +0.16, Co1 +3.03, Co2 −1.36, Co3 −2.26, Co4 −2.07.", "At another element's site that isn't called unsure, a coarser mesh of k-points may change the gradient by up to a quarter, or by 0.04 × 10²¹ V/m² where it is small."]}, "run_times": {"this_property": ["r²SCAN single point with electric field gradients, 2 runs (12 atoms, spin-polarised): 36 s (600 k-points) and 66 s (1,296 k-points) on 16 vCPUs."]}}